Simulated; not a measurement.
{"formula": "Ru6Cu3Sb8", "space_group": "P-3m1", "property": "Bader charges", "method": {"name": "r²SCAN, with Bader's analysis of the density", "program": "our DFT code", "known_error": "In our tests on over 100 crystals, our DFT code's and VASP's mean charges of an element differed by 0.01 e in the median, and by about 0.3 e at most, in perchlorates, where our DFT code's match a calculation with all the electrons."}, "notes": ["Sites are numbered by element in the order of the structure's list, and are given only where an element's atoms differ by 0.05 e or more.", "A Bader charge is not an oxidation state: in a salt it's usually smaller, and in an alloy it also counts how the atoms share the space.", "Our own script averages the atoms' charges, and gives any maximum of the density on a bond between two like atoms of a non-metal or metalloid to those atoms.", "Electrons between the atoms, as in an electride, count as an atom's unless the density has a maximum there.", "The values leave out spin–orbit coupling."], "caution": "The crystal's structure or ground state is in some doubt; see the notes after the results.", "structure": {"cell": {"a": 8.238, "c": 5.406}, "sites": [["Ru", "1a", 0, 0, 0], ["Ru", "2d", "1/3", "2/3", 0.1951], ["Ru", "3f", 0.5, 0, 0.5], ["Cu", "3e", 0.5, 0, 0], ["Sb", "2d", "1/3", "2/3", 0.7233], ["Sb", "6i", 0.154, 0.846, 0.2746]], "relaxed_in": "r²SCAN", "starting_structure": "a calculated one from the Open Quantum Materials Database"}, "values": {"mean_charges_e": {"Ru": -0.43, "Cu": 0.12, "Sb": 0.28}, "charges_of_unlike_sites_e": {"Ru1": -0.39, "Ru2": -0.46, "Ru3": -0.42, "Sb1": 0.42, "Sb2": 0.23}, "mean_basin_volumes_Å3": {"Ru": 17.2, "Cu": 12.8, "Sb": 22.0}}, "ground_state": {"method": "r²SCAN", "program": "our DFT code", "energy_above_hull_meV_per_atom": 31, "magnetic_order": "ferromagnetic", "kind_of_order_is_decided_in_this_method": false}, "notes_on_the_results": {"notes": ["The remaining notes are on the crystal's structure and ground state.", "The magnetic order is undecided, since the lowest states are too close to rank with confidence. DFT often gives a metal weak moments that the real one lacks, so this one's may not be real."]}, "run_times": {"this_property": ["Our DFT code, r²SCAN single point with Bader charges (17 atoms, 288 k-points, spin-polarised): 1.9 min on 16 vCPUs (Intel Xeon)."]}}